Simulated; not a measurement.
{"formula": "Ca2ScTaO6", "space_group": "P2_1/m", "property": "relaxed structure and formation energy", "method": {"name": "r²SCAN", "program": "dft", "known_error": "On oxides and halides in our tests, it missed measured formation enthalpies by 0.07 eV per atom and volumes by 1% on average. Its competing phases and elements may have used any of our builds. Put on one zero, their energies agreed within 0.13 meV per atom in nine of ten, but about one magnetic run in fifty ended in another state."}, "notes": ["A learned potential took the relaxation's first steps, and DFT finished it. No distortion of lower symmetry was looked for, except any that an order of spins or orbitals brings, so the crystal may be unstable against one.", "The values with spin–orbit coupling rest on a further run, with no atom moved. All the others leave it out.", "The hull is built from a list of measured and predicted phases of these elements, in the same method. Most of those were relaxed by a learned potential and then loosely by DFT, which in a few left the potential's cell as it was.", "In our tests the cohesive energies of 22 transition metals missed by 0.4 eV per atom on average, and a compound carries its elements' errors in proportion.", "A label such as Ca1 counts that element's sites, in the structure's order.", "The formation energy is relative to fcc Ca, hcp Sc (ferromagnetic in r²SCAN, unlike the real metal; the moments lower that metal by about 40 meV per Sc atom), bcc Ta and O₂ molecules.", "In a wide-gap oxide of Ti, V, Nb, Ta, Mo or W, the gap in r²SCAN is typically 0 to 15% below the measured edge of absorption, by our tests."], "values": {"formation_energy_eV_per_atom": -3.479, "energy_above_hull_meV_per_atom": 23, "cohesive_energy_eV_per_atom": 6.8, "band_gap_eV": 3.89, "gap_is_direct": false, "least_direct_gap_eV": 3.95, "density_g_per_cm3": 5.46, "volume_Å3_per_atom": 12.22, "magnetic_order": "none", "formation_energy_with_spin_orbit_eV_per_atom": -3.477, "band_gap_with_spin_orbit_eV": 3.81, "least_direct_gap_with_spin_orbit_eV": 3.87, "dimensions_of_bonding": 3, "is_polar": false, "nearest_neighbours_Å": {"Ta–O": 1.97, "Sc–O": 2.04, "Ca–O": 2.28}, "neighbours": {"Ca1 and Ca2": "8 O at 2.28 to 2.75 Å [more O from 3.24 Å]", "Sc": "6 O (2 at 2.04, 2 at 2.13 and 2 at 2.14 Å) [ScO₆ octahedron, angles 87 to 93°]", "Ta": "6 O (4 at 1.97 and 2 at 2.03 Å) [TaO₆ octahedron]", "O1": "2 Ta at 2.03 Å (148° apart) and 2 Ca at 2.36 and 2.48 Å", "O2": "2 Sc at 2.04 Å (147° apart) and 2 Ca at 2.28 and 2.36 Å", "O3": "1 Ta at 1.97 Å, 1 Sc at 2.14 Å and 3 Ca (1 at 2.37, 1 at 2.67 and 1 at 2.75 Å)", "O4": "1 Ta at 1.97 Å, 1 Sc at 2.13 Å and 3 Ca (1 at 2.36, 1 at 2.61 and 1 at 2.75 Å)"}, "shortest_distances_of_other_pairs_Å": {"Ca–Sc": 3.17, "Ca–Ta": 3.25, "Ca–Ca": 3.82, "Sc–Sc": 3.91, "Ta–Ta": 3.91, "Sc–Ta": 3.95}, "lowest_mixture_of_other_formulas": [{"formula": "Ca4Ta2O9", "space_group": "P2_1/c", "share_of_atoms": 0.75, "formation_energy_eV_per_atom": -3.342, "structure_is_from": "the Materials Project"}, {"formula": "Sc2O3", "space_group": "Ia-3", "share_of_atoms": 0.25, "formation_energy_eV_per_atom": -3.857, "structure_is_from": "the Materials Project"}], "energy_above_that_mixture_meV_per_atom": -7}, "structure": {"cell": {"a": 5.5, "b": 7.823, "c": 5.678, "beta": 90.21}, "sites": [["Ca", "2e", 0.0137, 0.25, 0.4396], ["Ca", "2e", 0.4945, 0.25, 0.9561], ["Sc", "2a", 0, 0, 0], ["Ta", "2d", 0.5, 0, 0.5], ["O", "2e", 0.5955, 0.25, 0.5306], ["O", "2e", 0.9008, 0.25, 0.0382], ["O", "4f", 0.2103, 0.0503, 0.6904], ["O", "4f", 0.3115, 0.0505, 0.2121]], "relaxed_in": "r²SCAN", "before_relaxation": {"source": "a calculated one from the Open Quantum Materials Database", "space_group": "P2_1/m", "cell": {"a": 5.477, "b": 7.777, "c": 5.668, "beta": 90.78}, "sites": [["Ca", "2e", 0.0132, 0.25, 0.4378], ["Ca", "2e", 0.4912, 0.25, 0.9535], ["Sc", "2a", 0, 0, 0], ["Ta", "2d", 0.5, 0, 0.5], ["O", "2e", 0.6002, 0.25, 0.5346], ["O", "2e", 0.8956, 0.25, 0.0377], ["O", "4f", 0.2082, 0.0514, 0.6898], ["O", "4f", 0.3114, 0.0541, 0.21]]}}, "notes_on_the_results": {"notes": ["Through its 8 O, Ca1 shares faces with 2 Sc, edges with 4 Ca and 4 Ta, and corners with 6 Ca and 2 Sc. Through its 8 O, Ca2 shares faces with 2 Ta, edges with 4 Ca and 4 Sc, and corners with 6 Ca and 2 Ta. Through its 6 O, Sc shares faces with 2 Ca, edges with 4 Ca, and corners with 2 Ca, 2 Sc (Sc–O–Sc 147°) and 4 Ta. Through its 6 O, Ta shares faces with 2 Ca, edges with 4 Ca, and corners with 2 Ca, 4 Sc and 2 Ta (Ta–O–Ta 148°).", "The crystal lies 23 meV per atom above another structure of this formula, one from the Materials Project in space group P2_1/c. That structure has a formation energy of −3.502 eV per atom and 12.2 Å³ per atom, and is listed with 20 atoms in its primitive cell. On its own mesh of k-points, that structure's gap is 4.3 eV in r²SCAN.", "No moments survive from a start with parallel spins.", "The band gap is indirect, from the zone-boundary point k = (0.5, 0, −0.5) to Γ. The least direct gap lies at Γ. Here k is in the reciprocal axes of the conventional cell."]}, "run_times": {"relaxation_and_ground_state": ["The learned potential PET-MAD, first guess at the structure, which DFT may not use (20 atoms): 25 s on 4 vCPUs (AMD EPYC).", "r²SCAN single point, 2 runs (20 atoms): 14 s (24 k-points) and 22 s (36 k-points, spin-polarised) on 4 vCPUs (AMD EPYC).", "r²SCAN single point (20 atoms, 150 k-points): 8 s on 16 vCPUs (AMD EPYC).", "r²SCAN relaxation (20 atoms, 36 k-points, 4 steps): 7 s on 16 vCPUs (AMD EPYC).", "r²SCAN single point with band energies (20 atoms, 36 k-points, bands at 101 k-points): 11 s on 16 vCPUs (AMD EPYC).", "r²SCAN single point with band energies, 2 runs (20 atoms, 36 k-points): 16 s (bands at 11 k-points) and 24 s (bands at 32 k-points) on 4 vCPUs (AMD EPYC).", "r²SCAN+SOC single point with band energies (20 atoms, 24 k-points, bands at 13 k-points): 13 s on 16 vCPUs (AMD EPYC).", "Together these used 17 vCPU-minutes."]}}